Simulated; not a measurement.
{"formula": "CH6F6N3P", "space_group": "R-3m", "property": "band gap under pressure", "method": {"name": "r²SCAN+rVV10, from cells of slightly less and more volume with the shape and atoms relaxed, at 0 K", "program": "dft", "known_error": "In our tests of r²SCAN on nine mostly stiff crystals without moments, the gap's dE/d ln V was on average 1.0 eV from the measured one and its dE/dP 7 meV per GPa, though a soft crystal's error per GPa can be many times that."}, "notes": ["Its molecules, chains or layers are only weakly bound to one another, so the modulus, and any slope per GPa, is rough.", "The remaining notes are on the crystal's structure and ground state.", "In a crystal of molecules, the gap in r²SCAN+rVV10 was typically 35 to 45% narrower than by G₀W₀ in our tests."], "caution": "Some of these results are doubtful; see the notes after them.", "values": {"gap_slope_with_pressure_meV_per_GPa": -17.8, "gap_slope_with_log_volume_eV": 0.35, "least_direct_gap_slope_with_log_volume_eV": 0.1, "hydrostatic_bulk_modulus_GPa": 19.4}, "structure": {"cell": {"a": 8.157, "c": 15.672}, "sites": [["C", "6c", 0, 0, 0.2473], ["H", "36i", 0.0248, 0.2613, 0.7519], ["P", "3a", 0, 0, 0], ["P", "3b", 0, 0, 0.5], ["N", "18h", 0.094, 0.906, 0.7528], ["F", "18h", 0.0934, 0.9066, 0.4404], ["F", "18h", 0.0936, 0.9064, 0.0596]], "relaxed_in": "r²SCAN+rVV10", "starting_structure": "a measured one from the Crystallography Open Database"}, "ground_state": {"method": "r²SCAN+rVV10", "program": "dft", "energy_above_hull_meV_per_atom": 0, "band_gap_eV": 5.95, "magnetic_order": "none"}, "notes_on_the_results": {"notes": ["With 2% less and more volume (steps of 0.02 in ln V), and the shape and atoms relaxed, the pressure changes by +0.42 and −0.35 GPa, which is a bulk modulus of 19.4 GPa. Each 1% of volume changes a by 0.17% and c by 0.66%.", "The r²SCAN+rVV10 gap changes by −8 meV when squeezed and by +6 meV when stretched, so dE/d ln V is 0.35 eV and dE/dP is −17.8 meV per GPa.", "The least direct gap changes by −2 meV when squeezed and by +2 meV when stretched, so its dE/d ln V is 0.10 eV and its dE/dP is −5.1 meV per GPa.", "A slope of under 1 eV in the volume is within the method's error, so even its sign is unsure.", "The remaining notes are on the crystal's structure and ground state.", "Its volume ends 11% smaller and its cell's c ends 8% shorter than in the measured structure from which it began. The calculation leaves out thermal and zero-point expansion."]}, "run_times": {"this_property": ["r²SCAN+rVV10 relaxation in a fixed cell, 7 runs (34 atoms, 175 k-points): from 8 s (1 step) to 22 s (4 steps) on 16 vCPUs (Intel Xeon), summing to 1.9 min.", "r²SCAN+rVV10 single point with band energies, 3 runs (34 atoms, 50 k-points): from 5 s to 18 s (both of those: bands at 14 k-points) on 16 vCPUs, summing to 29 s.", "Together these used 38 vCPU-minutes."]}}